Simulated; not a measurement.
{"formula": "Ba2CdSe3", "space_group": "Pnma", "property": "spin–orbit splittings at the band edges", "method": {"name": "r²SCAN with spin–orbit coupling", "program": "dft", "known_error": "In our tests on 11 semiconductors with no atom heavier than tellurium, r²SCAN's split-off energies were typically 5% under the measured ones (in Carrier and Wei, arXiv:cond-mat/0403409), while its gaps are usually too narrow, and its spin splittings have had only one test against measurement (Sakano et al., arXiv:1205.3005)."}, "notes": ["The bands, and so the gap, were made self-consistent with spin–orbit coupling, with no atom moved.", "The crystal has an inversion, which with time reversal keeps every level twofold, so no band's spins are split.", "The remaining notes are on the crystal's structure and ground state.", "The gap in r²SCAN+rVV10 is typically 20 to 30% too narrow, by our tests."], "caution": "Some of these results are doubtful; see the notes after them.", "structure": {"cell": {"a": 9.241, "b": 4.5, "c": 17.914}, "sites": [["Ba", "4c", 0.0763, 0.25, 0.2143], ["Ba", "4c", 0.2405, 0.25, 0.9595], ["Cd", "4c", 0.1251, 0.25, 0.6332], ["Se", "4c", 0.0137, 0.25, 0.4039], ["Se", "4c", 0.1889, 0.25, 0.7772], ["Se", "4c", 0.3835, 0.25, 0.5718]], "relaxed_in": "r²SCAN+rVV10", "starting_structure": "a measured one from the Crystallography Open Database"}, "values": {"r²SCAN_gap_without_the_coupling_eV": 2.2, "r²SCAN_gap_with_the_coupling_eV": 2.09, "valence_top_at": "Γ", "conduction_bottom_at": "Γ", "valence_spin_splitting_meV": 0, "valence_spin_splitting_coefficient_α_eV_Å": 0, "conduction_spin_splitting_meV": 0, "conduction_spin_splitting_coefficient_α_eV_Å": 0}, "ground_state": {"method": "r²SCAN+rVV10", "program": "dft", "energy_above_hull_meV_per_atom": 0, "magnetic_order": "none"}, "notes_on_the_results": {"notes": ["Without the coupling, the valence edge at Γ has three levels within 219 meV. With it, the second pair of levels there lies 112 meV lower than the first, and the third 336 meV lower. The closest fit to one threefold level has a split-off energy of 220 meV. That doesn't count as a value, since without the coupling another level lies only 111 meV beyond them, and may be among those pairs.", "Without the coupling, the conduction edge isn't a threefold level that lies clear of the other bands, so it gets no split-off energy."]}, "run_times": {"this_property": ["r²SCAN single point, 2 runs (24 atoms): 22 s (12 k-points) and 45 s (56 k-points) on 4 vCPUs (Intel Xeon 6975P-C).", "r²SCAN single point with band energies (24 atoms, 12 k-points, bands at 32 k-points): 24 s on 16 vCPUs (AMD EPYC).", "r²SCAN single point with band energies (24 atoms, 12 k-points, bands at 4 k-points): 17 s on 4 vCPUs (AMD EPYC 9R45).", "r²SCAN+SOC single point with band energies (24 atoms, 12 k-points, with a search for the band edges over many further k-points): 40 s on 16 vCPUs (AMD EPYC).", "Together these used 23 vCPU-minutes."]}}